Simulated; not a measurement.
{"formula": "ZrMo2", "space_group": "Fd-3m", "property": "the bulk modulus, at the volume where the RPA's energy is least", "method": {"name": "the RPA on the bulk modulus, starting from the crystal as relaxed in r²SCAN", "program": "VASP 6.6.1; our DFT code", "by_quantity": ["bulk modulus: RPA"], "in_general": "Exact exchange plus correlation in the random-phase approximation (RPA), on r²SCAN's orbitals, at five volumes, without vibrations. The ground state's own method gives the curve's shape. Against measurements listed by Goldzak et al. (2022) and Levämäki et al. (2014), it missed on average by 2% for seven simple insulators, 4% for ten nonmagnetic transition metals and 7% for five soft metals. r²SCAN missed by 3, 8 and 6%. VASP gives the exchange and correlation energies, or our DFT code for a soft metal, and in a check the other repeats them. Our own scripts choose the cells, combine and extrapolate the runs, and fit the curve.", "caveats": ["The error is judged from the energies' scatter and their changes with the settings, and from the error of the volume, on which a modulus depends steeply. It leaves out the RPA's own error."]}, "notes": ["VASP calculated the energy by the RPA, with exact exchange, on r²SCAN's orbitals, at 14.96, 16.53, 18.27, 20.19 and 22.32 Å³ per atom.", "The error is judged from the energies' scatter and their changes with the settings, and from the error of the volume, on which a modulus depends steeply. It leaves out the RPA's own error. The calculations went as far as 64 k-points."], "values": {"bulk_modulus_by_the_RPA_in_GPa": 195}, "structure": {"origin_choice": 2, "cell": {"a": 7.597}, "sites": [["Zr", "8a", 0.125, 0.125, 0.125], ["Mo", "16d", 0.5, 0.5, 0.5]], "relaxed_in": "r²SCAN", "starting_structure": "a measured one from the Crystallography Open Database"}, "notes_on_the_results": {"notes": ["Bulk modulus by the RPA: 195 ± 11 GPa, at zero pressure and without vibrations. That is at 18.18 Å³ per atom, where its energy is least.", "From the same cells r²SCAN gives 196 GPa, at its own 18.27 Å³ per atom. The two methods' own moduli differ by no more than the error, so this doesn't settle which is the larger.", "At those volumes the RPA's energy lies 475, 104, 0, 121 and 407 meV per atom above the lowest of them, and r²SCAN's figures are 499, 117, 0, 107 and 397.", "r²SCAN's curve is scaled and tilted to fit the RPA's energies, which scatter about it by 4.4 meV per atom. The symmetry is kept, so nothing here tests whether the crystal is stable."], "on_the_method": {"uncertainty_of_the_calculation": {"bulk modulus": "11 GPa"}}}, "run_times": {"this_calculation": ["Our DFT code, r²SCAN relaxation in a fixed cell, 5 runs (6 atoms, 9×9×9 k-mesh, 1 step): 6 to 14 s each on 4 vCPUs, summing to 49 s."]}}